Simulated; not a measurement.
{"formula": "Ba2NdWO6", "space_group": "C2/m", "property": "relaxed structure and formation energy", "method": {"name": "r²SCAN+U (U = 3 eV on W)", "program": "our DFT code", "known_error": "On oxides and halides with a U in our tests, it missed measured formation enthalpies by 0.03 eV per atom and volumes by 1% on average. Its competing phases and elements may have used any of our builds. Put on one zero, their energies agreed within 0.13 meV per atom in nine of ten, but about one magnetic run in fifty ended in another state."}, "notes": ["A learned potential took the relaxation's first steps, and DFT finished it. No distortion of lower symmetry was looked for, except any that an order of spins or orbitals brings, so the crystal may be unstable against one.", "The values with spin–orbit coupling rest on a further run, with no atom moved and the spins started along c. All the others leave it out.", "The hull is built from a list of measured and predicted phases of these elements, in the same method. Most of those were relaxed by a learned potential and then loosely by DFT, which in a few left the potential's cell as it was.", "The energies of the metals with a U, and of O₂, F₂ and Cl₂, each have a shift that is fitted to measured formation enthalpies.", "A label such as O1 counts that element's sites, in the structure's order.", "The formation energy is relative to bcc Ba, double hcp Nd, W's fitted energy and O₂'s fitted energy.", "Nd is calculated as trivalent, with its 4f electrons held in the core, so their moment and levels are left out. Its PAW file is pslibrary's, regenerated with an added f projector that was set by agreement with VASP.", "Holding 4f in the core leaves false steps in formation energy from one lanthanide to the next. In our tests against measurement, and relative to La₂O₃, the sesquioxides in plain r²SCAN are bound too weakly by 0.4 eV for each Pr, 0.25 for Nd and 0.1 for Sm, and too strongly by up to 0.1 for Tb to Er and 0.2 for Tm. Gd's and Lu's, with 4f in the valence, are 0.15 and 0.2 too weak on that scale. The steps are smaller in alloys. The energy above the hull mostly cancels these steps. A frozen 4f shell overstates the lanthanides' contraction. In our r²SCAN tests against measured cells, insulators' volumes were typically 2% too large with Pr or Nd and 1 to 2% too small with Dy to Tm, against 0.5% too large with Y, La or Lu.", "Its gap is called direct or indirect in the zone of the magnetic cell, which is twice as large as the crystal's primitive cell and folds its bands.", "The formation energy isn't corrected for spin–orbit coupling.", "The gap in r²SCAN+U may be too narrow, but a U on Mo or W can also open a gap in a crystal that is really a metal.", "Its values with spin–orbit coupling are our DFT code's without it, plus the changes that VASP finds in r²SCAN+U, since our DFT code can't add it with our PAW files that hold 4f electrons in the core.", "The magnetic orders were compared without spin–orbit coupling, which is strong on W, and can change which is lowest.", "r²SCAN+U can choose the wrong magnetic order, or give one to a crystal that really has none.", "A U can give moments to a compound with one d electron that really has none, as it does the metal SrVO₃, and VO₂, whose ions really pair."], "caution": "Some of these results are doubtful; see the notes after them.", "values": {"formation_energy_eV_per_atom": -3.058, "energy_above_hull_meV_per_atom": 17, "band_gap_eV": 1.02, "gap_is_direct": false, "least_direct_gap_eV": 1.11, "density_g_per_cm3": 7.37, "volume_Å3_per_atom": 15.73, "magnetic_order_without_4f_moments": "antiferromagnetic", "kind_of_order_is_decided_in_this_method": true, "net_moment_without_4f_moments_μB_per_formula_unit": 0.0, "band_gap_with_spin_orbit_eV": 1.0, "dimensions_of_bonding": 3, "is_polar": false, "nearest_neighbours_Å": {"W–O": 1.92, "Nd–O": 2.33, "Ba–O": 2.76}, "neighbours": {"Ba": "11 O at 2.76 to 3.28 Å [1 more O at 3.39 Å]", "Nd": "6 O (4 at 2.33 and 2 at 2.36 Å) [NdO₆ octahedron]", "W": "6 O (2 at 1.92 and 4 at 2.02 Å) [WO₆ octahedron]", "O1": "1 W at 1.92 Å, 1 Nd at 2.36 Å and 3 Ba (1 at 2.76 and 2 at 3.08 Å)", "O2": "1 W at 2.02 Å, 1 Nd at 2.33 Å and 4 Ba (2 at 2.80 to 2.82 and 2 at 3.21 to 3.28 Å)"}, "shortest_distances_of_other_pairs_Å": {"Ba–W": 3.68, "Ba–Nd": 3.69}, "lowest_mixture_of_other_formulas": [{"formula": "Ba2WO5", "space_group": "Pnma", "share_of_atoms": 0.4, "formation_energy_eV_per_atom": -2.924, "structure_is_from": "the Materials Project"}, {"formula": "Ba3WO6", "space_group": "P1", "share_of_atoms": 0.333, "formation_energy_eV_per_atom": -2.936, "structure_is_by_analogy": true}, {"formula": "Nd2O3", "space_group": "Ia-3", "share_of_atoms": 0.25, "formation_energy_eV_per_atom": -3.705, "structure_is_from": "the Materials Project"}, {"formula": "W", "share_of_atoms": 0.017}], "energy_above_that_mixture_meV_per_atom": 17}, "structure": {"cell": {"a": 10.381, "b": 6.091, "c": 6.127, "beta": 125.68}, "sites": [["Ba", "4i", 0.2481, 0, 0.7408], ["Nd", "2a", 0, 0, 0], ["W", "2d", 0, 0.5, 0.5], ["O", "4i", 0.2766, 0, 0.2173], ["O", "8j", 0.0327, 0.2661, 0.3023]], "relaxed_in": "r²SCAN+U (U = 3 eV on W)", "before_relaxation": {"source": "a calculated one from the Alexandria database", "space_group": "C2/m", "cell": {"a": 10.522, "b": 6.159, "c": 6.192, "beta": 125.66}, "sites": [["Ba", "4i", 0.2483, 0, 0.7408], ["Nd", "2a", 0, 0, 0], ["W", "2d", 0, 0.5, 0.5], ["O", "4i", 0.2743, 0, 0.2146], ["O", "8j", 0.033, 0.2648, 0.3008]]}}, "notes_on_the_results": {"notes": ["Through its 11 O, Ba shares faces with 4 Ba, 3 Nd and 3 W, edges with 2 Ba, 1 Nd and 1 W, and corners with 10 Ba. Through its 6 O, Nd shares faces with 6 Ba, edges with 2 Ba, and corners with 6 W. Through its 6 O, W shares faces with 6 Ba, edges with 2 Ba, and corners with 6 Nd.", "Another structure of this formula, one from the Materials Project in space group Pn-3, lies 12 meV per atom above the crystal.", "The relaxed crystal is itself among the listed phases, one built by analogy with a form of Ba₂TbWO₆.", "The lowest calculated mixture of competing phases rests on the fitted energy of W, with which that metal's compounds are usually off by 0.1 eV for each of its atoms, and seldom by over 0.3. Alloys and other metal-rich compounds of W are left out in r²SCAN+U, and one of them might lower the mixture.", "Occupations of the d shells' natural orbitals, out of 1 for each spin, with U = 3 eV on W: W, majority 0.96, 0.39, 0.36, 0.29 × 2 and minority 0.37, 0.36, 0.26 × 2, 0.22.", "The electrons with a U may settle in several states, and this is the lowest that a search found in this cell.", "In VASP's r²SCAN+U, the gap with spin–orbit coupling is 0.89 eV, against 0.91 eV without it. VASP's runs for spin–orbit coupling didn't start from its filling of the orbitals, and with a U they may have ended in others."]}, "run_times": {"relaxation_and_ground_state": ["The learned potential PET-OMat, first guess at the structure, which DFT may not use (10 atoms): 12 s on 4 vCPUs (AMD EPYC).", "Our DFT code, r²SCAN+U single point, 10 runs: from 17 s (10 atoms, 4×4×4 k-mesh, light settings) to 48 s (20 atoms, 32 k-points, spin-polarised, light settings) on 4 vCPUs (Intel Xeon), summing to 5.6 min.", "Our DFT code, r²SCAN+U single point, 4 runs (spin-polarised): from 11 s (10 atoms, 6×6×6 k-mesh) to 49 s (20 atoms, 108 k-points) on 16 vCPUs (Intel Xeon), summing to 98 s.", "Our DFT code, r²SCAN+U search for the lowest filling of the orbitals, 2 runs (spin-polarised, light settings): 57 s (20 atoms, 8 k-points) and 1.7 min (10 atoms, 16 k-points) on 4 vCPUs (Intel Xeon).", "Our DFT code, r²SCAN+U relaxation, 2 runs (spin-polarised): 25 s (10 atoms, 5×5×5 k-mesh, 9 steps) and 2.5 min (20 atoms, 108 k-points, 6 steps) on 16 vCPUs (Intel Xeon).", "Our DFT code, r²SCAN+U single point with band energies, 2 runs (20 atoms, 108 k-points, spin-polarised): 59 s (bands at 145 k-points) and 98 s (bands at 75 k-points) on 16 vCPUs (Intel Xeon)."]}}